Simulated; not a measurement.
{"formula": "CaZn2P2", "space_group": "P-3m1", "property": "an insulator's quasiparticle gap, as photoemission measures it", "method": {"name": "G₀W₀, starting from the crystal as relaxed in r²SCAN", "program": "dft", "settings": {"start": "HSE06"}, "as_run": ["G₀W₀ from HSE06, by the DFT code, on the structure that r²SCAN relaxed in the DFT code, with the screening's full dependence on frequency and without spin–orbit coupling or phonons."], "by_quantity": ["band gap, least direct gap: G₀W₀ from HSE06"], "in_general": "One step of many-body perturbation theory corrects a starting functional's band edges for screened exchange and correlation. Excitons, phonons and spin–orbit coupling, which usually lower absorption edges, are left out. Started from r²SCAN it averaged 0.1 eV above 24 simple solids' measured gaps, and started from HSE06 0.3, scattering by 0.2. From r²SCAN, shallow filled d levels left gaps too narrow, by 1.4 eV in CuCl and 0.5 in ZnO, probably partly because our basis is incomplete. The DFT code calculates the quasiparticle levels. Our own scripts extrapolate them in plane waves and k-points, interpolate the corrections onto the crystal's denser bands, and for heavy atoms may estimate spin–orbit coupling from its effect in r²SCAN."}, "notes": ["G₀W₀ from HSE06, by the DFT code, on the structure that r²SCAN relaxed in the DFT code, with the screening's full dependence on frequency and without spin–orbit coupling or phonons."], "values": {"band_gap_by_G₀W₀_from_HSE06_in_eV": 1.9, "least_direct_gap_by_G₀W₀_from_HSE06_in_eV": 2.24, "excess_of_the_least_direct_gap_over_the_band_gap_by_G₀W₀_from_HSE06_in_eV": 0.34}, "structure": {"cell": {"a": 4.013, "c": 6.812}, "sites": [["Ca", "1a", 0, 0, 0], ["Zn", "2d", "1/3", "2/3", 0.3668], ["P", "2d", "1/3", "2/3", 0.7367]], "relaxed_in": "r²SCAN", "starting_structure": "a measured one from the Crystallography Open Database"}, "notes_on_the_results": {"notes": ["Band gap by G₀W₀: 1.90 eV, indirect, from Γ to M. The least direct gap is 2.24 eV, at Γ.", "In HSE06, G₀W₀'s two edge states lie 1.52 eV apart. With bare exact exchange in place of HSE06's exchange and correlation they would lie 6.6 eV apart, so screening takes back 4.7 eV. The quasiparticles' weights Z are 0.79 at the top and 0.81 at the bottom.", "Convergence: 144 k-points, with the screening and the empty bands cut off at 100 eV, give an unconverged 1.82 eV. Extrapolating the mesh, from 72 and 144 points, changes that by +0.02 eV. Extrapolating the basis, by runs with harder PAW files and cutoffs of up to 400 eV on a coarser mesh, from r²SCAN, and by a remainder that is fitted to higher cutoffs in small cells, changes it by +0.06 eV. The numerical error is about ±0.06 eV, mostly from the basis.", "Spin–orbit coupling changes r²SCAN's gap by under 0.02 eV."], "on_the_method": {"caveats": ["The numerical error is about ±0.06 eV, mostly from the basis."], "uncertainty_of_the_calculation": {"band gap": "0.06 eV"}}}, "run_times": {"this_calculation": ["G₀W₀@HSE06 quasiparticle energies with their ground state (5 atoms, 72 k-points, 238 bands, 100 eV screening cutoff): 19 s on 4 vCPUs (AMD EPYC).", "G₀W₀@HSE06 quasiparticle energies with their ground state (5 atoms, 144 k-points, 238 bands, 100 eV screening cutoff): 15 s on 16 vCPUs (AMD EPYC).", "G₀W₀@r²SCAN quasiparticle energies with their ground state, 3 runs (5 atoms, 2×2×2 k-mesh): from 7 s (238 bands, 100 eV screening cutoff) to 17 s (935 bands, 260 eV screening cutoff) on 4 vCPUs (AMD EPYC), summing to 36 s.", "G₀W₀@r²SCAN quasiparticle energies with their ground state (5 atoms, 2×2×2 k-mesh, 1,756 bands, 400 eV screening cutoff): 14 s on 16 vCPUs (AMD EPYC).", "r²SCAN single point with band energies (5 atoms, 144 k-points, bands at 26 k-points): 2 s on 4 vCPUs (AMD EPYC 9R45).", "r²SCAN+SOC single point with band energies (5 atoms, 144 k-points, with a search for the band edges over many further k-points): 8 s on 4 vCPUs (Intel Xeon Platinum 8488C).", "Together these used 12 vCPU-minutes."]}}